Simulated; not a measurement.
{"formula": "Ba6RhIr", "space_group": "C2/m", "property": "one free layer's structure and bands, and the energy to peel it off the crystal", "method": {"name": "r²SCAN+rVV10", "program": "dft", "known_error": "Layers with moments or a Hubbard U are all but untested against measurement, and in our tests of r²SCAN+rVV10 on others its exfoliation energies lay within the wide scatter of measurements for three crystals and 35% under the one measurement for a fourth, and of gapless layers only graphene has been compared, whose work function it put 0.3 eV too low."}, "notes": ["The layer's values leave out spin–orbit coupling.", "r²SCAN can give a metal moments that the real one lacks, so the layer's may be false, and so may the bands that it has with them.", "The layer was relaxed with about 14 Å of vacuum between its images, keeping its symmetry, and wasn't tested for distortions or unstable vibrations. Its cell is converged to about 0.3% by its stress, with any steps made between relaxations in fixed cells.", "The space group and the ground state are the bulk crystal's, as are the sizes of the errors in the later notes, though their warnings about the method hold for the layer too."], "caution": "Some of these results are doubtful; see the notes after them.", "structure": {"free_layer": {"layer_group_in_its_standard_setting": "p112/m", "cell": {"a": 7.547, "b": 7.547, "gamma": 106.98}, "columns": ["element", "x", "y", "height_Å"], "atoms": [["Ba", 0.2568, 0.2476, -2.042], ["Ba", 0.7432, 0.7524, -2.042], ["Ba", 0.2436, 0.7435, 0.0], ["Ba", 0.7564, 0.2566, 0.0], ["Ba", 0.2568, 0.2476, 2.042], ["Ba", 0.7432, 0.7524, 2.042], ["Rh", 0.0, 0.0, 0.0], ["Ir", 0.5, 0.5, 0.0]], "relaxed_in": "r²SCAN+rVV10"}, "bulk_crystal": {"cell": {"a": 7.631, "b": 13.485, "c": 7.634, "beta": 107.62}, "sites": [["Ba", "4i", 0.2498, 0, 0.7483], ["Ba", "8j", 0.2481, 0.349, 0.749], ["Rh", "2a", 0, 0, 0], ["Ir", "2d", 0, 0.5, 0.5]], "relaxed_in": "r²SCAN+rVV10", "starting_structure": "a calculated one from the Alexandria database"}}, "values": {"exfoliation_energy_meV_per_Å2": 34.7, "exfoliation_energy_meV_per_atom": 241, "layer_band_gap_eV": 0.0, "layer_states_at_fermi_level_per_eV_per_atom": 0.92, "layer_work_function_eV": 2.45, "layer_magnetic_order": "ferromagnetic", "layer_net_moment_μB_per_formula_unit": 0.57, "layer_thickness_between_outermost_nuclei_Å": 4.08, "layer_strain_when_freed_percent": {"least": -1.5, "greatest": -0.4}, "layer_spacing_in_the_crystal_Å": 6.74, "shortest_contact_between_layers_Å": 4.65}, "ground_state": {"method": "r²SCAN+rVV10", "program": "dft", "energy_above_hull_meV_per_atom": 30, "magnetic_order": "none"}, "notes_on_the_results": {"notes": ["Those differ slightly, which adds to the error of any difference between the runs, and can by itself fail a check.", "Unlike the crystal, the free layer has moments, from a start with parallel spins, which alone was tried.", "The shortest contact between the crystal's layers is Ba–Ba, which may be partly a chemical bond, unlike those in the van der Waals crystals of our tests."]}, "run_times": {"this_property": ["r²SCAN+rVV10 single point, 3 runs (8 atoms, 640 k-points): 33 to 39 s each on 16 vCPUs (AMD EPYC), summing to 1.8 min.", "r²SCAN+rVV10 single point, 4 runs (8 atoms, 64 k-points, cell with vacuum): from 32 s to 14 min (spin-polarised) on 16 vCPUs (AMD EPYC), summing to 28 min.", "r²SCAN+rVV10 relaxation in a fixed cell, 9 runs (8 atoms, 64 k-points, spin-polarised, cell with vacuum): from 2.1 min (3 steps) to 9.9 min (4 steps) on 16 vCPUs (AMD EPYC), summing to 52 min.", "r²SCAN+rVV10 relaxation in a fixed cell, 5 runs (8 atoms, 64 k-points, spin-polarised, cell with vacuum): from 5.5 min (2 steps) to 24 min (6 steps) on 32 vCPUs, summing to 62 min.", "r²SCAN+rVV10 single point with band energies (8 atoms, 64 k-points, bands at 110 k-points, spin-polarised, cell with vacuum): 9.3 min on 16 vCPUs (AMD EPYC).", "Together these used 57 vCPU-hours."]}}